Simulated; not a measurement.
{"formula": "Sc6MgPt5", "space_group": "Immm", "property": "optical response and colour of a metal", "method": {"name": "r²SCAN", "program": "dft", "known_error": "In our tests on 21 metals, its reflectance near 633 nm missed the measured one by 4 percentage points in the median, but by 19 to 28 in copper, TiN and AuAl₂, and in an earlier test by 38 in VN."}, "notes": ["The spectrum is that of independent particles, without local fields or spin–orbit coupling. The free electrons' damping isn't calculated, but taken as 0.1 eV. The transitions between bands are smeared by 0.1 eV, and their lifetimes, which would smooth peaks and dips, are left out.", "A reflectance is a flat surface's at normal incidence, and the colour is that of its mirror reflection in daylight. They and ε are means over polarisations. The film is free-standing and has that mean ε, and the sunlight is AM1.5G. The sphere is far smaller than the wavelength, and a value for a range is a mean over photon energy. The dip is the lowest clear local minimum from 390 to 750 nm, and its place is only rough.", "The lowest plasmon is taken as the first energy at which ε₁ rises through zero with an ε₂ under 2, or under 5 if that zero is sharp. The strongest peak of energy loss can lie far higher. Over 8 eV ε₁ often grazes zero, so the plasmon can be many eV wide, and another zero could have counted. Its energy hasn't been tested against measurement."], "structure": {"cell": {"a": 4.639, "b": 6.68, "c": 14.114}, "sites": [["Sc", "4g", 0, 0.2669, 0], ["Sc", "8l", 0, 0.2413, 0.3289], ["Mg", "2b", 0, 0.5, 0.5], ["Pt", "2c", 0.5, 0.5, 0], ["Pt", "4i", 0, 0, 0.1482], ["Pt", "4j", 0.5, 0, 0.3228]], "relaxed_in": "r²SCAN", "starting_structure": "a calculated one from the Alexandria database"}, "values": {"unscreened_plasma_energy_of_free_electrons_eV": 3.86, "least_unscreened_plasma_energy_over_polarisations_eV": 3.08, "polarisation_of_plasmon_and_onset": "along a", "lowest_plasmon_eV": 12.42, "interband_onset_eV": null, "reflectance_percent": {"450 nm": 31, "550 nm": 42, "633 nm": 55, "650 nm": 57}, "permittivity_at_633_nm": {"ε1": -4.9, "ε2": 8.5}, "dip_in_reflectance": {"wavelength_nm": 390, "reflectance_percent": 28}, "interband_ε2": {"0.5 eV": 109, "0.75 eV": 66, "1 eV": 33, "1.25 eV": 20, "1.5 eV": 11, "2 eV": 8.2, "3 eV": 6.4, "5 eV": 14}, "plasmonic_quality_−ε1/ε2_at_633_nm": 0.58, "colour_CIELAB": {"L*": 72, "a*": 6, "b*": 16, "C*": 17}, "sunlight_absorbed_by_an_opaque_piece_percent": 39, "daylight_through_a_10_nm_film_percent": 49, "width_of_hyperbolic_range_eV": 0.0, "absorption_of_a_small_sphere_in_water_um2_per_um3": {"400 to 700 nm": 27, "700 to 1350 nm": 5.9}, "mean_interband_ε2_from_800_to_2500_nm": 43}, "ground_state": {"method": "r²SCAN", "program": "dft", "energy_above_hull_meV_per_atom": 29, "magnetic_order": "none"}, "notes_on_the_results": {"notes": ["The free electrons' plasma energy is 3.86 eV (4.3 along a, 4.1 along b and 3.1 along c). The plasmon is given for light polarised along a, where the crystal conducts best. That polarisation's ε₁ first rises through zero at 2.38 eV, but with an ε₂ of 6.4 that is too damped to count as a plasmon. The lowest zero that is sharp, or has little loss, is the plasmon at 12.42 eV.", "Up to 8 eV, the mean ε₂ of the transitions between bands has a local peak of 14 at 4.8 eV. For light polarised along a, the ε₂ of the transitions between bands is already over 1 at 0.3 eV, the lowest energy that is looked at, so no onset is given. A clear window, in which it stays under 1 just above the plasmon, is looked for only where the plasmon lies under 5 eV.", "At 633 nm, depending on the polarisation, it reflects 54% along a, 56% along b and 55% along c, a contrast of 2 points.", "Between 0.5 and 5 eV, a small sphere of it in water absorbs with its most prominent peak at 2.24 eV, where its cross-section for each volume is 31 μm² per μm³ and ε is −1.3 + 6.5i for the polarisation that absorbs most. The sphere's plasmon needs ε₁ near −3.5 and a small ε₂.", "From 2.34 eV to 2.50 eV, ε₁ is negative for one polarisation and positive for another, and that is the widest of several such stretches. But to count as hyperbolic it has to be larger in size than ε₂ in both, and no such range is 0.05 eV wide. Within that stretch it comes nearest at 2.45 eV, where ε is 0.42 + 6.4i along a, −0.54 + 6.7i along b and 0.17 + 8.1i along c."]}, "run_times": {"this_property": ["r²SCAN single point with independent-particle optics (12 atoms, 320 k-points, 160-point k-mesh for the optics, 205 bands, k·p interpolation between the k-points): 3.6 min on 4 vCPUs (AMD EPYC)."]}}